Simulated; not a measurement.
{"formula": "Si2Te", "space_group": "Cmcm", "property": "electric field gradients and quadrupole couplings", "method": {"name": "r²SCAN+rVV10", "program": "dft", "known_error": "In our tests on 74 crystals, 83 quadrupole couplings of various elements lay typically 10% from the measured ones, and within 25% four times in five, though small ones can be far off."}, "notes": ["The gradients are for atoms at rest. Vzz is the tensor's principal value of largest size. A site's number counts its element's sites in the structure's order.", "Spin–orbit coupling is left out, which can move the gradients at and beside Te. In our tests it moved some heavy elements' by next to nothing, and Bi's in Bi₂Se₃ by over half."], "caution": "Some of these results are doubtful; see the notes after them.", "structure": {"cell": {"a": 3.975, "b": 20.417, "c": 3.83}, "sites": [["Si", "4c", 0, 0.0336, 0.25], ["Si", "4c", 0, 0.5973, 0.25], ["Te", "4c", 0, 0.322, 0.25]], "relaxed_in": "r²SCAN+rVV10", "starting_structure": "a calculated one from the Alexandria database"}, "values": {"sites": {"Si1": {"Vzz_1e21_V_per_m2": -0.31, "asymmetry": 0.11, "Vzz_axis": "along c"}, "Si2": {"Vzz_1e21_V_per_m2": -2.68, "asymmetry": 0.9, "Vzz_axis": "along a"}, "Te": {"Vzz_1e21_V_per_m2": -65.7, "asymmetry": 0.36}}}, "ground_state": {"method": "r²SCAN+rVV10", "program": "dft", "energy_above_hull_meV_per_atom": 53, "magnetic_order": "none"}, "notes_on_the_results": {"notes": ["At Si1, a coarser mesh of k-points changes the gradient by 8%.", "By Löwdin's projections, Si1's p orbital along the axis of Vzz holds 0.94 electrons, and the two across it 0.94 each on average; Si2's p orbital along the axis of Vzz holds 0.95 electrons, and the two across it 0.84 each on average. These counts move charge from anions to cations, so they compare only between sites with like neighbours, and to about 0.03 electron. In our tests an imbalance of under 0.2 electron followed the gradient poorly.", "At Te, a coarser mesh of k-points may change the gradient by up to a quarter, or by 0.04 × 10²¹ V/m² where it is small.", "Where the asymmetry is near 1, Vzz's sign and axis say little."]}, "run_times": {"this_property": ["r²SCAN+rVV10 single point with electric field gradients, 2 runs (6 atoms): 6 s (1,152 k-points) and 12 s (2,520 k-points) on 16 vCPUs (AMD EPYC).", "r²SCAN+rVV10 single point (6 atoms, 640 k-points): 16 s on 4 vCPUs (AMD EPYC).", "Together these used 5.9 vCPU-minutes."]}}